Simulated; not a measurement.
{"film": "amorphous In–Sn oxide (In:Sn = 5:1)", "defect": "a proton", "series": "Protons in whole cells of amorphous oxides, from film to film", "method": "Plane-wave PAW DFT in our DFT code, at the one k-point (¼, ¼, ¼) and at the film's own fixed lattice. r²SCAN found the structures, with the middle of a smooth cutoff at 330 eV in the searches and then at 540 eV. HSE06, DD-PBE0 and HISS are single points at those structures, at 510 eV. DD-PBE0 has 1/ε∞ = 0.242 of exact exchange, by the film's calculated ε∞, and HISS is a double range-separated hybrid. An even number of electrons was relaxed without spin, and then tested for a lower magnetic state in r²SCAN, but not in the hybrids. \"HSE06, relaxed\" has each structure converged again in HSE06. The search alone was at the k-point (½, ½, ½). A site is named by the metals about its O in the perfect film. The proton was relaxed from three starts on every O, and from more on the lower ones, with no anneal of the film. The hydride was relaxed in holes throughout the cell, and again about the lowest. A minimum or a hop wasn't kept if its atoms that move over 0.5 Å are 20 or more, and form a chain across the cell, and so join their own images. A glass can relax for good when it's disturbed. So at low or limiting minima the defect was undone and the film relaxed, and any gain of over 0.05 eV was added back there, and at each minimum that is nearer to that film than to the first. That test can miss a gain, so a low site may still owe some of its depth to one. It can also find a gain that a form hadn't taken, which puts that form too high. At −1, H was also searched throughout the cell as a hydroxyl beside two electrons that metals trap, mostly by drawing two metals together as the O between them made way, or by making room for a lone pair on any Sn, Sb or Ge. That search was at (¼, ¼, ¼), and passed over any form whose undoing left the glass itself lower. Each such form has its own correction for images. It had no hops, so how fast it arises is unknown. Hops between those minima were then tried in rounds, the likeliest to carry the flow first, by nudged elastic bands or from guessed saddles, and each saddle was converged and relaxed down both sides. It gets the lesser of their gains, and lies no lower than either. A converged elastic band also joins its own ends, at its top, and a low one that failed to was run longer, with twice the images. A band can step over a narrow saddle or a gain, or pass through a minimum or a hop that spans the cell, and so may join its ends too low. The search paired only minima whose O lie within 3.5 Å in the perfect film, and tried at most two hops between two O. But the film can shift two O together, so a last stage also allowed pairs whose O lie further apart, and any hop that was guessed to be low. It tried those that were likely to lower the way across, in up to six rounds. The long-range barrier is the top of the lowest way that was found from a site to its own periodic image, over the cell's lowest site, without the zero-point energy. The diffusivity D is that of one defect in equilibrium on the whole periodic network, as the mean of three axes. The search aims at the lowest way in any direction, so D is often that of one channel, which repeats from cell to cell. Rates are from harmonic transition-state theory with quantum modes and no thermal expansion, times Skodje and Truhlar's tunnelling factor for a parabolic barrier. A prefactor is one saddle's rate divided by exp(−barrier/kT), so it includes the zero-point energy, which the barrier leaves out. Every method's rate has r²SCAN's prefactor, in which any other mode within 15 cm⁻¹ of zero counts as 15. The modes are the whole cell's, at the search's settings. A site's share of the time includes its vibrations' free energy, and a rate from the lowest site counts only for that site's share. Only the sites and saddles that matter most were converged at 540 eV, and have their own hybrids and modes. The rest keep the search's energies, moved as those moved on average, though a hybrid can reorder them by a few tenths of an eV. A step's free energy is never taken as lower than that of either end. Where unconverged minima more than halved D in that way, the weightiest were converged too. A missed hop would make D too low, and a missed deeper site too high. A real film also has rarer and deeper sites than one cell, and other defects that trap, so fewer defects should move more slowly there. A formation energy has the Fermi level at the same method's conduction edge, with the atoms at rest, counts O from ½O₂ and H from ½H₂, and has Kumagai and Oba's correction for a charge's images, as the mean over the cell's converged structures at that charge. The level is the Fermi level at which the lowest forms that were found at the two charges tie, wherever they lie in the cell. It's counted from that edge, so one in the gap is negative. D at the edge is for the Fermi level at the conduction edge, if the proton freely becomes the cell's lowest hydride or, where that was searched, its lowest hydroxyl beside two trapped electrons, which are assumed not to move. It counts H's own three modes in each. A hydride can in fact hop, which may raise it by several decades where the (+1/−1) level is in the gap, while a lower form at −1 would lower it. A metal counts as bonded to O and to H within 2.65 and 2.45 Å for In and 2.6 and 2.35 Å for Sn. A bond to O is broken or made if it passes that by 0.15 Å on both sides.", "film's_making": "The film is modelled by 6 cubic and periodic cells of 155 atoms, with no surface and no hydrogen of their own. They're fully oxidised (In at +3, Sn at +4), so no cation dopes them, and they have no carriers. A learned potential cooled each from a melt, at 30 K/ps from 1,900 to 700 K, at no pressure. Its cations began mixed at random, and cells so small can't show whether they would separate. 3 more of this film's cells were dropped for beginning to crystallise. r²SCAN relaxed the cells to zero pressure, though a cube keeps a shear stress, mostly of 1 to 2 GPa, and aged them: it put a vacancy (neutral, and +2) or a proton at each O, or a hydride beside each metal atom, relaxed, undid that and relaxed again, and kept forms that were over 0.04 eV lower with no O–O or metal–metal bond. A wider search can still find lower ones. A sputtered or ALD film isn't made so, and its structure may differ.", "known_errors": "The following tests are of the same methods in amorphous In–Ga–Zn oxides, and not in this film. In six cells of different compositions, r²SCAN's search went on with more starts at every O and about 70% more hops, but within its limits on which minima it pairs. That moved the barrier by at most 0.04 eV (3%), and D at 300 °C by at most 0.4 of a decade. An anneal by a learned potential, of 32 ps at up to 900 K, then led to a deeper site in two, by 0.12 and 0.18 eV (9 and 15% of the barrier, and about a decade in D), or in all six, by up to 0.5, if changes that span the cell count. In 14 cells the lowest site and the two weightiest saddles were converged again in a cell eight times as large, in r²SCAN at the lower cutoff and with no new search. The heights of 27 saddles moved by 0.12 eV (root mean square; 9% of the mean barrier), and by up to 0.3, while 1 didn't converge. None of those cells was of lowered density. Some of a site's depth in a hybrid may be a gain of the film's that r²SCAN lacks. The remaining tests were of single hops in such films. At the full cutoff and with opposite finite differences, 12 hops' r²SCAN prefactors moved by 0.08 of a decade (root mean square; 20%), but the harmonic approximation itself wasn't tested. At the same structures, 31 r²SCAN barriers differed in VASP by 0.05 eV (root mean square; 6%). Against the RPA at the same structures, 36 barriers of defects with H were on average 12% lower in r²SCAN, and 7 to 8% in HSE06 and DD-PBE0, while HISS's scattered by 12%. For 24 of bare vacancies, the root mean square difference was 5% in HSE06 and DD-PBE0, 10% in r²SCAN and 14% in HISS.", "lab_check": "Nothing that this method gives for defects in this film has been checked against measurements. Against six measured amorphous oxides with Sn or Mg, HSE06's gaps were on average 31% too narrow, and HISS's and DD-PBE0's 12 and 15% off (root mean squares). What follows is of the same method in oxides of In, Ga and Zn alone. For H⁺ in crystalline In₂O₃, HSE06's diffusivity at 450 °C was 6 times the measured one, within our bar of 30 times, but its activation energy was 44% (0.21 eV) too high, which misses our bar of 25%. In amorphous InGaZnO₄, HSE06's diffusivity (a geometric mean of eight cells) was off from four measured ones by a factor of 12 (from the logarithms' root mean square), within the bar of 30, being about 12 times too low at 100 °C and 19 times too high at 400. Its activation energy was 54% (0.44 eV) over the slope through those four, which misses the bar of 25%, and the other methods' were 46 to 68% over. The search was widened after the first comparison, in which HSE06 had a factor of 14 and 61%. The four are from one study, by way of a later paper's figure, of films rich in H whose ratio we took to be 1:1:1, and don't lie on one line: deuterium's slope up to 200 °C is 0.89 eV, and H's from 300 °C is 1.29. In crystalline ZnO, where we set no bar as measured slopes disagree, HSE06's diffusivity at 300 °C was about 85 times two measured ones, which traps may lower. Models of films' anneals and transistors' drift that were built on like calculations have missed their tests against measurements.", "cell": {"name": "cell 1", "atoms": "In50 Sn10 O95", "side_Å": 12.63, "film's_density_g/cm³": 6.92, "defects_per_cm³": "5e+20"}, "search": "426 relaxations and 360 tried hops gave 327 minima and 274 saddles that were kept. Of those, 7 sites and 11 tops were converged at 540 eV and kept, which in r²SCAN at 300 °C have 99% of the defect's time and 38% of the resistance. The main ones are given.", "lowest_sites": [{"site": "O 79 (In3)", "hydrogen": [{"nearest_O_Å": 0.97, "next_O_Å": 2.28, "between_those_O_Å": 3.21, "nearest_O's_metals": "In at 2.08 Å (7 O), In at 2.13 Å (6 O)", "Bader_charge_e": 0.58}], "film's_change": {"furthest_move": "O by 0.91 Å", "move_over_0.5_Å": "2 O", "bonds_broken": "4 In–O", "bonds_made": "3 In–O"}, "over_the_lowest_eV": {"r²SCAN": 0.0, "HSE06": 0.01, "DD-PBE0": 0.0, "HISS": 0.13, "HSE06, relaxed": 0.0}, "share_of_the_defect's_time_in_r²SCAN": {"100 °C": "90%", "400 °C": "77%"}}, {"site": "O 97 (In2Sn)", "hydrogen": [{"nearest_O_Å": 0.973, "next_O_Å": 2.17, "between_those_O_Å": 3.02, "nearest_O's_metals": "In at 2.06 Å (6 O), Sn at 2.06 Å (6 O)", "Bader_charge_e": 0.62}], "film's_change": {"furthest_move": "In by 1.26 Å", "move_over_0.5_Å": "5 In and 9 O", "bonds_broken": "9 In–O", "bonds_made": "6 In–O"}, "over_the_lowest_eV": {"r²SCAN": 0.07, "HSE06": 0.19, "DD-PBE0": 0.17, "HISS": 0.42, "HSE06, relaxed": 0.17}, "share_of_the_defect's_time_in_r²SCAN": {"100 °C": "2%", "400 °C": "4%"}}, {"site": "O 97 (In2Sn)", "hydrogen": [{"nearest_O_Å": 0.999, "next_O_Å": 1.6, "between_those_O_Å": 2.59, "nearest_O's_metals": "Sn at 2.07 Å (6 O), In at 2.10 Å (5 O)", "Bader_charge_e": 0.64}], "film's_change": {"furthest_move": "In by 1.35 Å", "move_over_0.5_Å": "2 In and 5 O", "bonds_broken": "6 In–O", "bonds_made": "2 In–O"}, "over_the_lowest_eV": {"r²SCAN": 0.15, "HSE06": 0.0, "DD-PBE0": 0.01, "HISS": 0.0, "HSE06, relaxed": 0.0}, "share_of_the_defect's_time_in_r²SCAN": {"100 °C": "0%", "400 °C": "0%"}}], "lowest_way_across_in_r²SCAN": {"steps": 20, "sites": "O 93 (In3Sn), O 137 (In3), O 130 (In3), O 150 (In3Sn), O 84 (In2Sn), O 132 (In3), O 70 (Sn2), O 125 (In2Sn), O 105 (In3Sn), O 93 (In3Sn)"}, "limiting_steps": [{"step": "the proton moves to another O", "top": "a saddle", "sites": ["In4", "In3"], "H_moves_Å": 1.87, "film's_change": {"furthest_move": "In by 0.48 Å", "bonds_broken": "1 In–O", "bonds_made": "1 In–O"}, "hydrogen": [{"nearest_O_Å": 1.227, "next_O_Å": 1.26, "between_those_O_Å": 2.4, "nearest_O's_metals": "In at 2.13 Å (5 O), In at 2.16 Å (6 O), In at 2.26 Å (5 O)", "Bader_charge_e": 0.6}], "atoms_within_3.5_Å_of_the_moving_H_xyz": "H 0.00 0.00 0.00; O -1.02 0.16 -0.67; O 0.59 0.05 1.11; In -1.17 1.15 1.35; O 0.45 -2.29 -0.65; O 1.44 1.61 -1.11; In -1.78 -1.86 -0.66; O -1.48 -1.80 1.50; In 0.55 -2.11 1.72; In 2.36 1.24 0.79; In 2.00 -0.09 -2.19; In -1.90 1.66 -1.89; O 3.28 -0.37 -0.38", "imaginary_wavenumber_cm⁻¹": 1218, "over_the_lowest_site_eV": {"r²SCAN": 1.3, "HSE06": 1.39, "DD-PBE0": 1.39, "HISS": 1.68, "HSE06, relaxed": 1.4}, "prefactor_from_r²SCAN's_lowest_site_THz": {"100 °C": 29.0, "200 °C": 8.5, "300 °C": 4.3, "400 °C": 2.7}, "share_of_the_network's_resistance_in_r²SCAN": {"100 °C": "16%", "400 °C": "10%"}, "sets_the_barrier_in": ["HSE06", "DD-PBE0", "HSE06, relaxed"]}, {"step": "the proton turns on its O", "top": "a saddle", "sites": ["In3Sn"], "H_moves_Å": 1.57, "film's_change": {"furthest_move": "In by 1.14 Å", "move_over_0.5_Å": "3 In, 1 Sn and 5 O", "bonds_broken": "6 In–O and 3 Sn–O", "bonds_made": "5 In–O and 1 Sn–O"}, "hydrogen": [{"nearest_O_Å": 0.97, "next_O_Å": 1.93, "between_those_O_Å": 2.88, "nearest_O's_metals": "In at 2.23 Å (5 O), In at 2.25 Å (6 O), Sn at 2.52 Å (6 O)", "Bader_charge_e": 0.56}], "atoms_within_3.5_Å_of_the_moving_H_xyz": "H 0.00 0.00 0.00; O 0.18 0.69 -0.66; O -0.37 -1.64 0.95; In 1.63 -1.33 1.32; In -0.38 2.38 0.72; O -2.19 -1.03 -0.91; Sn -0.58 -2.22 -1.23; O 0.89 1.36 2.08; In -1.69 0.92 -1.84; O -2.01 1.22 1.39; O 1.57 -2.24 -0.70; In -2.18 -0.90 1.67; O 0.25 -1.41 -2.83; O 3.10 0.02 -0.86; Sn 2.35 1.79 -1.28; O -1.45 2.86 -1.09", "imaginary_wavenumber_cm⁻¹": 60, "over_the_lowest_site_eV": {"r²SCAN": 1.35, "HSE06": 1.5, "DD-PBE0": 1.48, "HISS": 1.84, "HSE06, relaxed": 1.5}, "prefactor_from_r²SCAN's_lowest_site_THz": {"100 °C": 72.0, "200 °C": 64.0, "300 °C": 61.0, "400 °C": 58.0}, "share_of_the_network's_resistance_in_r²SCAN": {"100 °C": "14%", "400 °C": "5%"}}, {"step": "the proton moves to another O", "top": "a saddle", "sites": ["In2Sn", "In2Sn"], "H_moves_Å": 1.33, "film's_change": {"furthest_move": "In by 0.25 Å"}, "hydrogen": [{"nearest_O_Å": 1.182, "next_O_Å": 1.3, "between_those_O_Å": 2.4, "nearest_O's_metals": "In at 2.15 Å (5 O), Sn at 2.17 Å (6 O), In at 2.34 Å (6 O)", "Bader_charge_e": 0.59}], "atoms_within_3.5_Å_of_the_moving_H_xyz": "H 0.00 0.00 0.00; O 1.01 -0.55 0.28; O -0.68 0.75 -0.81; Sn 1.43 0.79 -1.38; O -1.22 1.02 1.87; O -1.26 -2.19 0.42; In -2.32 -0.83 -0.92; In 0.80 -2.63 -0.22; O 1.94 2.00 0.29; In -1.02 -1.13 2.44; In 0.63 2.03 2.04; O 1.22 -0.70 -2.60; In -2.04 2.39 0.08; In 2.30 -1.07 2.16", "imaginary_wavenumber_cm⁻¹": 1056, "over_the_lowest_site_eV": {"r²SCAN": 1.29, "HSE06": 1.24, "DD-PBE0": 1.24, "HISS": 1.38, "HSE06, relaxed": 1.25}, "prefactor_from_r²SCAN's_lowest_site_THz": {"100 °C": 9.6, "200 °C": 4.0, "300 °C": 2.4, "400 °C": 1.7}, "share_of_the_network's_resistance_in_r²SCAN": {"100 °C": "11%", "400 °C": "1%"}}, {"step": "the proton moves to another O", "top": "a saddle", "sites": ["In3", "In3"], "H_moves_Å": 3.24, "film's_change": {"furthest_move": "In by 0.74 Å", "move_over_0.5_Å": "2 In and 1 O", "bonds_broken": "5 In–O", "bonds_made": "3 In–O"}, "hydrogen": [{"nearest_O_Å": 1.157, "next_O_Å": 1.32, "between_those_O_Å": 2.42, "nearest_O's_metals": "In at 2.18 Å (5 O), In at 2.29 Å (6 O), In at 2.37 Å (6 O), In at 2.42 Å (6 O)", "Bader_charge_e": 0.59}], "atoms_within_3.5_Å_of_the_moving_H_xyz": "H 0.00 0.00 0.00; O 0.44 0.32 -1.02; O -0.09 -0.71 1.11; In 1.76 -1.29 0.10; In -1.56 -0.57 -1.70; In 1.45 2.11 -0.27; In 0.09 0.73 2.72; O 0.49 2.33 1.52; O -2.36 1.25 -1.00; O 2.86 0.60 0.38; O -1.98 -2.32 -0.59; In -1.30 -2.37 1.91; In -3.06 1.12 0.94; O 1.12 -3.10 -0.96; O 0.07 -1.59 -3.12", "imaginary_wavenumber_cm⁻¹": 761, "over_the_lowest_site_eV": {"r²SCAN": 1.5, "HSE06": 1.49, "DD-PBE0": 1.5, "HISS": 1.67, "HSE06, relaxed": 1.5}, "prefactor_from_r²SCAN's_lowest_site_THz": {"100 °C": 26.0, "200 °C": 11.0, "300 °C": 6.7, "400 °C": 4.7}, "share_of_the_network's_resistance_in_r²SCAN": {"100 °C": "0%", "400 °C": "1%"}, "sets_the_barrier_in": ["HISS"]}, {"step": "the film rearranges about the defect", "top": "a saddle", "sites": ["In3Sn"], "H_moves_Å": 1.02, "film's_change": {"furthest_move": "In by 1.12 Å", "move_over_0.5_Å": "2 In and 1 O", "bonds_broken": "3 In–O", "bonds_made": "4 In–O"}, "hydrogen": [{"nearest_O_Å": 0.97, "next_O_Å": 1.98, "between_those_O_Å": 2.68, "nearest_O's_metals": "In at 2.26 Å (7 O), In at 2.27 Å (6 O), In at 2.43 Å (6 O)", "Bader_charge_e": 0.58}], "atoms_within_3.5_Å_of_the_moving_H_xyz": "H 0.00 0.00 0.00; O 0.70 0.47 -0.48; O 0.14 -1.78 0.85; O -1.69 -1.01 -1.04; O -1.55 1.14 1.34; In 0.02 2.35 0.61; In 2.14 -1.16 0.59; In -1.70 -1.01 1.54; In -0.55 0.87 -2.32; Sn -0.20 -2.29 -1.39; O 1.29 1.56 2.07; O -0.84 2.68 -1.33; O 0.54 -1.11 -2.89; O 1.91 -2.38 -1.15", "imaginary_wavenumber_cm⁻¹": 35, "over_the_lowest_site_eV": {"r²SCAN": 1.28, "HSE06": 1.42, "DD-PBE0": 1.41, "HISS": 1.72, "HSE06, relaxed": 1.42}, "prefactor_from_r²SCAN's_lowest_site_THz": {"100 °C": 4.6, "200 °C": 3.9, "300 °C": 3.6, "400 °C": 3.4}, "share_of_the_network's_resistance_in_r²SCAN": {"100 °C": "0%", "400 °C": "0%"}, "sets_the_barrier_in": ["r²SCAN"]}], "long-range_barrier_eV": {"r²SCAN": 1.28, "HSE06": 1.39, "DD-PBE0": 1.39, "HISS": 1.67, "HSE06, relaxed": 1.4}, "its_range_across_methods": {"eV": 0.39, "percent_of_their_mean": 28}, "that_barrier_plus_the_lowest_site's_formation_energy_eV": {"r²SCAN": -0.63, "HSE06": -0.4, "DD-PBE0": -0.12, "HISS": 0.14, "HSE06, relaxed": -0.37}, "level_(+1/−1)_between_the_lowest_forms,_with_H⁻_alone_at_−1,_from_the_conduction_edge_eV": {"r²SCAN": 1.65, "HSE06": 1.51, "DD-PBE0": 1.24, "HISS": 1.12, "HSE06, relaxed": 1.48}, "that_level_with_the_lower_of_H⁻_and_a_hydroxyl_beside_two_trapped_electrons_eV": {"r²SCAN": 1.4, "HSE06": 1.21, "DD-PBE0": 0.93, "HISS": 0.93, "HSE06, relaxed": 1.17}, "methods_agree_on_that_one's_sign": true, "note_on_it": "In r²SCAN it rests on a shallow trap, whose electrons the band may take in a larger cell.", "diffusivity": {"100 °C": {"log10_of_D_in_cm²/s": {"r²SCAN": -18.5, "HSE06": -19.3, "DD-PBE0": -19.3, "HISS": -21.6, "HSE06, relaxed": -19.4}, "range_in_decades": 3.1, "log10_of_D_at_the_edge": "the same", "proton's_over_deuteron's_in_r²SCAN": 2.4}, "200 °C": {"log10_of_D_in_cm²/s": {"r²SCAN": -15.0, "HSE06": -15.7, "DD-PBE0": -15.8, "HISS": -17.4, "HSE06, relaxed": -15.8}, "range_in_decades": 2.4, "log10_of_D_at_the_edge": "the same", "proton's_over_deuteron's_in_r²SCAN": 2.1}, "300 °C": {"log10_of_D_in_cm²/s": {"r²SCAN": -12.7, "HSE06": -13.4, "DD-PBE0": -13.4, "HISS": -14.7, "HSE06, relaxed": -13.4}, "range_in_decades": 1.9, "log10_of_D_at_the_edge": "the same", "proton's_over_deuteron's_in_r²SCAN": 1.8}, "400 °C": {"log10_of_D_in_cm²/s": {"r²SCAN": -11.1, "HSE06": -11.7, "DD-PBE0": -11.7, "HISS": -12.7, "HSE06, relaxed": -11.7}, "range_in_decades": 1.6, "log10_of_D_at_the_edge": "the same", "proton's_over_deuteron's_in_r²SCAN": 1.7}}, "Arrhenius_fit_of_D": {"activation_energy_eV": {"r²SCAN": 1.22, "HSE06": 1.26, "DD-PBE0": 1.27, "HISS": 1.48, "HSE06, relaxed": 1.27}, "log10_of_D0_in_cm²/s": {"r²SCAN": -2.0, "HSE06": -2.2, "DD-PBE0": -2.2, "HISS": -1.6, "HSE06, relaxed": -2.2}}, "notes": ["The defect was undone at 66 minima of charge +1, and the film gained under 0.05 eV at each.", "At 1 of these sites and saddles the modes failed, or didn't suit a minimum or a saddle, so the others' stand in.", "At 1 of the converged sites and tops the run in relaxed HSE06 failed or moved away, so the HSE06 single point stands in, plus the others' mean change on relaxing."], "run_times": ["rough r²SCAN relaxations of a search, in our DFT code, 72 runs (155 atoms): 43 to 411 s each on 4 vCPUs (AMD EPYC, Intel Xeon).", "rough r²SCAN searches for saddles, from guesses or nudged elastic bands, with their descents, in our DFT code, 357 runs (156 atoms): 95 to 3,904 s each on 4 vCPUs (AMD EPYC, Intel Xeon).", "rough r²SCAN nudged elastic bands with twice the images, and their saddles and descents, in our DFT code (156 atoms): 1,651 s on 8 vCPUs (Intel Xeon).", "r²SCAN relaxation and single point, in our DFT code, 8 runs (156 atoms): 274 to 666 s each on 8 vCPUs (AMD EPYC, Intel Xeon).", "single points in HSE06, DD-PBE0, HISS, with the search for lower states, in our DFT code, 14 runs (156 atoms): 37 to 54 s each on one H100.", "HSE06 relaxation and single point, in our DFT code, 6 runs (156 atoms): 23 to 27 s each on one H100.", "the whole cell's rough r²SCAN force constants, by finite differences, in our DFT code, 17 runs (156 atoms): 111 to 162 s each on one H100.", "single points in HSE06, DD-PBE0, HISS, with the search for lower states, in our DFT code, 4 runs (156 atoms): 1,410 to 2,382 s each on 16 vCPUs (Intel Xeon).", "HSE06 relaxation and single point, in our DFT code, 2 runs (156 atoms): 775 to 882 s each on 16 vCPUs (Intel Xeon).", "r²SCAN saddle search and single point, in our DFT code, 10 runs (156 atoms): 209 to 870 s each on 8 vCPUs (AMD EPYC, Intel Xeon).", "HSE06 saddle search and single point, in our DFT code, 9 runs (156 atoms): 28 to 39 s each on one H100.", "HSE06 saddle search and single point, in our DFT code (156 atoms): 698 s on 16 vCPUs (AMD EPYC).", "the molecule H₂ in each method, in our DFT code (2 atoms): 97 s on 8 vCPUs (AMD EPYC)."]}